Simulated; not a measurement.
{"formula": "C3H4KN7O", "space_group": "P2_1", "property": "surface energy and band edges", "of": {"face": "(1 1 -1)", "terminations": ["O, with 3 H at 0.28 Å beneath it as cut", "H, with K at 0.23 Å beneath it as cut"]}, "method": {"name": "r²SCAN+rVV10 on a slab", "program": "dft"}, "notes": ["The cut breaks 4.8 K–N (2.88 to 3.02 Å) and 1.9 K–O (2.67 to 2.81 Å) bonds per nm², besides 1.0 H···N (1.90 Å) hydrogen bonds, for the two new faces together.", "The slab's two sides differ, so its energy and stress are their means, and any pair of numbers is in the order of the terminations.", "The slab is bare and stoichiometric. A learned potential (PET-OMat) chose its cut.", "The remaining notes are on the crystal's structure and ground state.", "The gap in r²SCAN+rVV10 is typically 20 to 30% too narrow, by our tests."], "caution": "Some of these results are doubtful; see the notes after them.", "structure": {"cell": {"a": 3.61, "b": 12.369, "c": 7.589, "beta": 94.21}, "sites": [["K", "2a", 0.0134, 0, 0.165], ["C", "2a", 0.2068, 0.7942, 0.8429], ["C", "2a", 0.3597, 0.142, 0.8106], ["C", "2a", 0.3934, 0.7506, 0.0027], ["O", "2a", 0.4762, 0.5459, 0.5735], ["N", "2a", 0.038, 0.3092, 0.4167], ["N", "2a", 0.0788, 0.4017, 0.3354], ["N", "2a", 0.0725, 0.895, 0.8292], ["N", "2a", 0.1398, 0.739, 0.6923], ["N", "2a", 0.3669, 0.2399, 0.738], ["N", "2a", 0.4906, 0.6449, 0.024], ["N", "2a", 0.4778, 0.8116, 0.1445], ["H", "2a", 0.2544, 0.2661, 0.6133], ["H", "2a", 0.2491, 0.0714, 0.7418], ["H", "2a", 0.3308, 0.5062, 0.4805], ["H", "2a", 0.3495, 0.6145, 0.5917]], "relaxed_in": "r²SCAN+rVV10", "starting_structure": "a measured one from the Crystallography Open Database", "slab": {"atoms": 192, "thickness_A": 19.4, "surface_cell": {"a": 8.16, "b": 12.89, "gamma": 96.0}}}, "values": {"mean_surface_energy_J_per_m2": null, "ionisation_energy_eV": null, "electron_affinity_eV": null}, "ground_state": {"method": "r²SCAN+rVV10", "program": "dft", "energy_above_hull_meV_per_atom": 187, "magnetic_order": "none"}, "notes_on_the_results": {"notes": ["As cut, the slab has an electric field inside, from a polar cut or from charge that passes between its sides, and it wasn't relaxed. Another termination of this face needn't have one. Such a field tilts a slab's levels, and makes its energy depend on its thickness. So its figures are unreliable, and none is given as a value."], "on_the_method": {"known_error": "None applies, since it gives no value."}}, "run_times": {"this_property": ["The learned potential PET-OMat, first guess at the structure, which DFT may not use (32 atoms): 16 s on 4 vCPUs (AMD EPYC).", "The learned potential PET-OMat, screening and relaxations of candidate slabs, 5 runs (at most 128 atoms): from 5.5 min (1 face) to 21 min (13 faces) on 16 vCPUs, summing to 46 min.", "r²SCAN+rVV10 single point, 28 runs: from 10 s (32 atoms, 54 k-points) to 13 min (192 atoms, 35 k-points, cell with vacuum) on 16 vCPUs, summing to 55 min.", "r²SCAN+rVV10 relaxation in a fixed cell, 10 runs (cell with vacuum): from 93 s (64 atoms, 10 k-points, 13 steps) to 7.4 min (192 atoms, 6 k-points, 8 steps) on 16 vCPUs, summing to 32 min.", "r²SCAN+rVV10 single point with band energies, 5 runs (cell with vacuum): from 46 s (96 atoms, 12 k-points, bands at 21 k-points) to 5.8 min (192 atoms, 6 k-points, bands at 14 k-points) on 16 vCPUs (Intel Xeon), summing to 17 min.", "r²SCAN+rVV10 single point with band energies, 2 runs (32 atoms, bands at 1 k-point): 26 s (20 k-points) and 29 s (24 k-points) on 4 vCPUs (Intel Xeon).", "HSE06 single point with band energies (32 atoms, 20 k-points, bands at 2 k-points): 34 s on 16 vCPUs (AMD EPYC).", "HSE06 single point, 5 runs (cell with vacuum): from 59 s (64 atoms, 4 k-points) to 2.3 min (128 atoms, 2 k-points) on 16 vCPUs, summing to 8.2 min.", "Together these used 42 vCPU-hours.", "These runs were for 9 cuts of its faces together."]}}